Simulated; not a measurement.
{"series": "recombinative desorption, as the site changes (reaction: Cl* + H* → HCl(g); crystal: Ge; face: (001)-2×1; cover of the other sites: H; site's atoms: Ge and Sn)", "what_changes": "the site", "about": "These values are gathered from the members' own records, and the series may have further members that aren't given here. A pair of members is compared in the methods that have both. The methods disagree on it if two put it in opposite orders, each by more than any stated margin, and it's otherwise too close to tell if one is within that margin. Signs are counted likewise. A percentage is null where the mean size is within the margin. Agreement between methods doesn't show that they're right.", "quantities": [{"quantity": "the barrier from the lowest earlier minimum on the surface to the saddle, in eV", "methods_and_checks": [{"for": ["at facing atoms of two dimer rows (Ge–Cl and Sn–H)", "at neighbouring atoms of two dimers in one row (Ge–Cl and Sn–H)", "with both atoms from the first of two neighbouring top atoms that aren't dimerised (GeH–Cl and SnH–H)"], "about": "Plane-wave PAW DFT on slabs in the DFT code, with no zero-point terms. A learned potential proposed the structures, r²SCAN+rVV10 converged them, and any other method is a single point on those. This sort of step missed our check against measurements. Against 6 measured barriers to the desorption of H₂ from Si, Ge and diamond, and of HCl and HBr from Ge, with zero-point terms added and the lowest of our mechanisms for each, r²SCAN+rVV10 was off by 0.33 eV on average (15% of their mean size), and too high in 4. On the same structures the error was 0.34 eV (15%) in HSE06-D3(BJ), 0.43 eV (19%) in rev-vdW-DF2, 0.49 eV (21%) in RPBE. Of 8 differences over 0.3 eV between those cases, r²SCAN+rVV10 had the right sign in 8, and was off by 0.63 eV (39%) on average. Most of the references rest on desorption peaks with an assumed prefactor, and are uncertain by about 15%. The largest misses, on diamond, are each for one mechanism. RPBE has no dispersion term, so can put a state that dispersion binds, as it does a large adsorbed molecule, far too high. The methods' agreement is therefore also counted without it."}, {"for": ["at the two atoms of one dimer (Ge–Cl and Sn–H)", "with one atom from each of two neighbouring top atoms that aren't dimerised (GeH–Cl and SnH–H)"], "about": "Plane-wave PAW DFT on slabs in the DFT code, with no zero-point terms. A learned potential proposed the structures, r²SCAN+rVV10 converged them, and any other method is a single point on those. This sort of step missed our check against measurements. Against 6 measured barriers to the desorption of H₂ from Si, Ge and diamond, and of HCl and HBr from Ge, with zero-point terms added and the lowest of our mechanisms for each, r²SCAN+rVV10 was off by 0.33 eV on average (15% of their mean size), and too high in 4. On the same structures the error was 0.34 eV (15%) in HSE06-D3(BJ), 0.43 eV (19%) in rev-vdW-DF2, 0.49 eV (21%) in RPBE. Of 8 differences over 0.3 eV between those cases, r²SCAN+rVV10 had the right sign in 8, and was off by 0.63 eV (39%) on average. Most of the references rest on desorption peaks with an assumed prefactor, and are uncertain by about 15%. The largest misses, on diamond, are each for one mechanism. RPBE has no dispersion term, so can put a state that dispersion binds, as it does a large adsorbed molecule, far too high. The methods' agreement is therefore also counted without it. A value “on a cluster” is a hybrid's on the slab, corrected to the named method on a cluster that is cut from it, and so isn't independent of that hybrid's."}], "members": [{"member": "at facing atoms of two dimer rows (Ge–Cl and Sn–H)", "r²SCAN+rVV10": 1.94, "HSE06-D3(BJ)": 1.99, "rev-vdW-DF2": 1.71, "RPBE": 1.76}, {"member": "at neighbouring atoms of two dimers in one row (Ge–Cl and Sn–H)", "note": "No path was found."}, {"member": "at the two atoms of one dimer (Ge–Cl and Sn–H)", "r²SCAN+rVV10": 1.54, "HSE06-D3(BJ)": 1.62, "rev-vdW-DF2": 1.28, "RPBE": 1.34, "ωB97M-V on a cluster": 1.87}, {"member": "with both atoms from the first of two neighbouring top atoms that aren't dimerised (GeH–Cl and SnH–H)", "r²SCAN+rVV10": 1.91, "HSE06-D3(BJ)": 1.99, "rev-vdW-DF2": 1.65, "RPBE": 1.6, "ωB97M-V": 2.21}, {"member": "with one atom from each of two neighbouring top atoms that aren't dimerised (GeH–Cl and SnH–H)", "r²SCAN+rVV10": 1.63, "HSE06-D3(BJ)": 1.69, "rev-vdW-DF2": 1.37, "RPBE": 1.32, "ωB97M-V on a cluster": 1.94}], "agreement": {"margin": 0.03, "all methods but RPBE and ωB97M-V on a cluster": {"on_each_member's_sign": {"agree": 4, "disagree": 0}, "on_each_pair's_order": {"agree": 5, "disagree": 0, "too_close_to_tell": 1}}, "all methods": {"on_each_member's_sign": {"agree": 4, "disagree": 0}, "on_each_pair's_order": {"agree": 4, "disagree": 0, "too_close_to_tell": 2}}, "HSE06-D3(BJ) against r²SCAN+rVV10": {"on_each_member's_sign": {"agree": 4, "disagree": 0}, "on_each_pair's_order": {"agree": 5, "disagree": 0, "too_close_to_tell": 1}, "mean_difference": 0.0675, "mean_absolute_difference_as_percent_of_the_mean_size": 3.8, "mean_absolute_difference_in_changes_between_members_as_percent_of_their_mean_size": 7.4}, "rev-vdW-DF2 against r²SCAN+rVV10": {"on_each_member's_sign": {"agree": 4, "disagree": 0}, "on_each_pair's_order": {"agree": 5, "disagree": 0, "too_close_to_tell": 1}, "mean_difference": -0.252, "mean_absolute_difference_as_percent_of_the_mean_size": 14.4, "mean_absolute_difference_in_changes_between_members_as_percent_of_their_mean_size": 6.1}, "RPBE against r²SCAN+rVV10": {"on_each_member's_sign": {"agree": 4, "disagree": 0}, "on_each_pair's_order": {"agree": 4, "disagree": 0, "too_close_to_tell": 2}, "mean_difference": -0.25, "mean_absolute_difference_as_percent_of_the_mean_size": 14.2, "mean_absolute_difference_in_changes_between_members_as_percent_of_their_mean_size": 33.8}, "ωB97M-V on a cluster against r²SCAN+rVV10": {"on_each_member's_sign": {"agree": 2, "disagree": 0}, "on_each_pair's_order": {"agree": 1, "disagree": 0}, "mean_difference": 0.32, "mean_absolute_difference_as_percent_of_the_mean_size": 20.2, "mean_absolute_difference_in_changes_between_members_as_percent_of_their_mean_size": 22.2}}}, {"quantity": "the largest rise on the whole way from the reactants to the products, any desorption included, in eV", "methods_and_checks": [{"for": ["at facing atoms of two dimer rows (Ge–Cl and Sn–H)", "at neighbouring atoms of two dimers in one row (Ge–Cl and Sn–H)", "with both atoms from the first of two neighbouring top atoms that aren't dimerised (GeH–Cl and SnH–H)"], "about": "Plane-wave PAW DFT on slabs in the DFT code, with no zero-point terms. A learned potential proposed the structures, r²SCAN+rVV10 converged them, and any other method is a single point on those. This sort of step missed our check against measurements. Against 6 measured barriers to the desorption of H₂ from Si, Ge and diamond, and of HCl and HBr from Ge, with zero-point terms added and the lowest of our mechanisms for each, r²SCAN+rVV10 was off by 0.33 eV on average (15% of their mean size), and too high in 4. On the same structures the error was 0.34 eV (15%) in HSE06-D3(BJ), 0.43 eV (19%) in rev-vdW-DF2, 0.49 eV (21%) in RPBE. Of 8 differences over 0.3 eV between those cases, r²SCAN+rVV10 had the right sign in 8, and was off by 0.63 eV (39%) on average. Most of the references rest on desorption peaks with an assumed prefactor, and are uncertain by about 15%. The largest misses, on diamond, are each for one mechanism. RPBE has no dispersion term, so can put a state that dispersion binds, as it does a large adsorbed molecule, far too high. The methods' agreement is therefore also counted without it."}, {"for": ["at the two atoms of one dimer (Ge–Cl and Sn–H)", "with one atom from each of two neighbouring top atoms that aren't dimerised (GeH–Cl and SnH–H)"], "about": "Plane-wave PAW DFT on slabs in the DFT code, with no zero-point terms. A learned potential proposed the structures, r²SCAN+rVV10 converged them, and any other method is a single point on those. This sort of step missed our check against measurements. Against 6 measured barriers to the desorption of H₂ from Si, Ge and diamond, and of HCl and HBr from Ge, with zero-point terms added and the lowest of our mechanisms for each, r²SCAN+rVV10 was off by 0.33 eV on average (15% of their mean size), and too high in 4. On the same structures the error was 0.34 eV (15%) in HSE06-D3(BJ), 0.43 eV (19%) in rev-vdW-DF2, 0.49 eV (21%) in RPBE. Of 8 differences over 0.3 eV between those cases, r²SCAN+rVV10 had the right sign in 8, and was off by 0.63 eV (39%) on average. Most of the references rest on desorption peaks with an assumed prefactor, and are uncertain by about 15%. The largest misses, on diamond, are each for one mechanism. RPBE has no dispersion term, so can put a state that dispersion binds, as it does a large adsorbed molecule, far too high. The methods' agreement is therefore also counted without it. A value “on a cluster” is a hybrid's on the slab, corrected to the named method on a cluster that is cut from it, and so isn't independent of that hybrid's."}], "members": [{"member": "at facing atoms of two dimer rows (Ge–Cl and Sn–H)", "r²SCAN+rVV10": 2.06, "HSE06-D3(BJ)": 2.11, "rev-vdW-DF2": 1.88, "RPBE": 1.76}, {"member": "at neighbouring atoms of two dimers in one row (Ge–Cl and Sn–H)", "note": "No path was found."}, {"member": "at the two atoms of one dimer (Ge–Cl and Sn–H)", "r²SCAN+rVV10": 1.73, "HSE06-D3(BJ)": 1.71, "rev-vdW-DF2": 1.34, "RPBE": 1.34, "ωB97M-V on a cluster": 1.87}, {"member": "with both atoms from the first of two neighbouring top atoms that aren't dimerised (GeH–Cl and SnH–H)", "r²SCAN+rVV10": 1.91, "HSE06-D3(BJ)": 1.99, "rev-vdW-DF2": 1.65, "RPBE": 1.6, "ωB97M-V": 2.21}, {"member": "with one atom from each of two neighbouring top atoms that aren't dimerised (GeH–Cl and SnH–H)", "r²SCAN+rVV10": 1.63, "HSE06-D3(BJ)": 1.69, "rev-vdW-DF2": 1.37, "RPBE": 1.32, "ωB97M-V on a cluster": 1.94}], "agreement": {"margin": 0.03, "all methods but RPBE and ωB97M-V on a cluster": {"on_each_member's_sign": {"agree": 4, "disagree": 0}, "on_each_pair's_order": {"agree": 5, "disagree": 0, "too_close_to_tell": 1}}, "all methods": {"on_each_member's_sign": {"agree": 4, "disagree": 0}, "on_each_pair's_order": {"agree": 5, "disagree": 1}}, "HSE06-D3(BJ) against r²SCAN+rVV10": {"on_each_member's_sign": {"agree": 4, "disagree": 0}, "on_each_pair's_order": {"agree": 5, "disagree": 0, "too_close_to_tell": 1}, "mean_difference": 0.0425, "mean_absolute_difference_as_percent_of_the_mean_size": 2.9, "mean_absolute_difference_in_changes_between_members_as_percent_of_their_mean_size": 21.1}, "rev-vdW-DF2 against r²SCAN+rVV10": {"on_each_member's_sign": {"agree": 4, "disagree": 0}, "on_each_pair's_order": {"agree": 5, "disagree": 0, "too_close_to_tell": 1}, "mean_difference": -0.272, "mean_absolute_difference_as_percent_of_the_mean_size": 14.9, "mean_absolute_difference_in_changes_between_members_as_percent_of_their_mean_size": 42.9}, "RPBE against r²SCAN+rVV10": {"on_each_member's_sign": {"agree": 4, "disagree": 0}, "on_each_pair's_order": {"agree": 5, "disagree": 0, "too_close_to_tell": 1}, "mean_difference": -0.327, "mean_absolute_difference_as_percent_of_the_mean_size": 17.9, "mean_absolute_difference_in_changes_between_members_as_percent_of_their_mean_size": 18.4}, "ωB97M-V on a cluster against r²SCAN+rVV10": {"on_each_member's_sign": {"agree": 2, "disagree": 0}, "on_each_pair's_order": {"agree": 0, "disagree": 1}, "mean_difference": 0.225, "mean_absolute_difference_as_percent_of_the_mean_size": 13.4, "mean_absolute_difference_in_changes_between_members_as_percent_of_their_mean_size": 170.0}}}, {"quantity": "the reaction energy, in eV", "methods_and_checks": [{"for": ["at facing atoms of two dimer rows (Ge–Cl and Sn–H)", "at neighbouring atoms of two dimers in one row (Ge–Cl and Sn–H)", "with both atoms from the first of two neighbouring top atoms that aren't dimerised (GeH–Cl and SnH–H)"], "about": "Plane-wave PAW DFT on slabs in the DFT code, with no zero-point terms. A learned potential proposed the structures, r²SCAN+rVV10 converged them, and any other method is a single point on those. This sort of step missed our check against measurements. Against 6 measured barriers to the desorption of H₂ from Si, Ge and diamond, and of HCl and HBr from Ge, with zero-point terms added and the lowest of our mechanisms for each, r²SCAN+rVV10 was off by 0.33 eV on average (15% of their mean size), and too high in 4. On the same structures the error was 0.34 eV (15%) in HSE06-D3(BJ), 0.43 eV (19%) in rev-vdW-DF2, 0.49 eV (21%) in RPBE. Of 8 differences over 0.3 eV between those cases, r²SCAN+rVV10 had the right sign in 8, and was off by 0.63 eV (39%) on average. Most of the references rest on desorption peaks with an assumed prefactor, and are uncertain by about 15%. The largest misses, on diamond, are each for one mechanism. RPBE has no dispersion term, so can put a state that dispersion binds, as it does a large adsorbed molecule, far too high. The methods' agreement is therefore also counted without it."}, {"for": ["at the two atoms of one dimer (Ge–Cl and Sn–H)", "with one atom from each of two neighbouring top atoms that aren't dimerised (GeH–Cl and SnH–H)"], "about": "Plane-wave PAW DFT on slabs in the DFT code, with no zero-point terms. A learned potential proposed the structures, r²SCAN+rVV10 converged them, and any other method is a single point on those. This sort of step missed our check against measurements. Against 6 measured barriers to the desorption of H₂ from Si, Ge and diamond, and of HCl and HBr from Ge, with zero-point terms added and the lowest of our mechanisms for each, r²SCAN+rVV10 was off by 0.33 eV on average (15% of their mean size), and too high in 4. On the same structures the error was 0.34 eV (15%) in HSE06-D3(BJ), 0.43 eV (19%) in rev-vdW-DF2, 0.49 eV (21%) in RPBE. Of 8 differences over 0.3 eV between those cases, r²SCAN+rVV10 had the right sign in 8, and was off by 0.63 eV (39%) on average. Most of the references rest on desorption peaks with an assumed prefactor, and are uncertain by about 15%. The largest misses, on diamond, are each for one mechanism. RPBE has no dispersion term, so can put a state that dispersion binds, as it does a large adsorbed molecule, far too high. The methods' agreement is therefore also counted without it. A value “on a cluster” is a hybrid's on the slab, corrected to the named method on a cluster that is cut from it, and so isn't independent of that hybrid's."}], "members": [{"member": "at facing atoms of two dimer rows (Ge–Cl and Sn–H)", "r²SCAN+rVV10": 2.06, "HSE06-D3(BJ)": 2.11, "rev-vdW-DF2": 1.88, "RPBE": 1.58}, {"member": "at neighbouring atoms of two dimers in one row (Ge–Cl and Sn–H)", "r²SCAN+rVV10": 1.94, "HSE06-D3(BJ)": 1.95, "rev-vdW-DF2": 1.52, "RPBE": 1.24}, {"member": "at the two atoms of one dimer (Ge–Cl and Sn–H)", "r²SCAN+rVV10": 1.73, "HSE06-D3(BJ)": 1.71, "rev-vdW-DF2": 1.34, "RPBE": 1.05, "ωB97M-V on a cluster": 1.81}, {"member": "with both atoms from the first of two neighbouring top atoms that aren't dimerised (GeH–Cl and SnH–H)", "r²SCAN+rVV10": 1.24, "HSE06-D3(BJ)": 1.26, "rev-vdW-DF2": 0.95, "RPBE": 0.59, "ωB97M-V": 1.4}, {"member": "with one atom from each of two neighbouring top atoms that aren't dimerised (GeH–Cl and SnH–H)", "r²SCAN+rVV10": 0.29, "HSE06-D3(BJ)": 0.31, "rev-vdW-DF2": 0.25, "RPBE": -0.15, "ωB97M-V on a cluster": 0.34}], "agreement": {"margin": 0.03, "all methods but RPBE and ωB97M-V on a cluster": {"on_each_member's_sign": {"agree": 5, "disagree": 0}, "on_each_pair's_order": {"agree": 10, "disagree": 0}}, "all methods": {"on_each_member's_sign": {"agree": 4, "disagree": 1}, "on_each_pair's_order": {"agree": 10, "disagree": 0}}, "HSE06-D3(BJ) against r²SCAN+rVV10": {"on_each_member's_sign": {"agree": 5, "disagree": 0}, "on_each_pair's_order": {"agree": 10, "disagree": 0}, "mean_difference": 0.016, "mean_absolute_difference_as_percent_of_the_mean_size": 1.7, "mean_absolute_difference_in_changes_between_members_as_percent_of_their_mean_size": 3.5}, "rev-vdW-DF2 against r²SCAN+rVV10": {"on_each_member's_sign": {"agree": 5, "disagree": 0}, "on_each_pair's_order": {"agree": 10, "disagree": 0}, "mean_difference": -0.264, "mean_absolute_difference_as_percent_of_the_mean_size": 18.2, "mean_absolute_difference_in_changes_between_members_as_percent_of_their_mean_size": 22.9}, "RPBE against r²SCAN+rVV10": {"on_each_member's_sign": {"agree": 4, "disagree": 1}, "on_each_pair's_order": {"agree": 10, "disagree": 0}, "mean_difference": -0.59, "mean_absolute_difference_as_percent_of_the_mean_size": 40.6, "mean_absolute_difference_in_changes_between_members_as_percent_of_their_mean_size": 17.0}, "ωB97M-V on a cluster against r²SCAN+rVV10": {"on_each_member's_sign": {"agree": 2, "disagree": 0}, "on_each_pair's_order": {"agree": 1, "disagree": 0}, "mean_difference": 0.065, "mean_absolute_difference_as_percent_of_the_mean_size": 6.4, "mean_absolute_difference_in_changes_between_members_as_percent_of_their_mean_size": 2.1}}}]}